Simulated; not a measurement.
{"formula": "Sr2P7Br", "space_group": "P2_13", "property": "spin–orbit splittings at the band edges", "method": {"name": "r²SCAN with spin–orbit coupling", "program": "dft", "known_error": "In our tests on 11 semiconductors with no atom heavier than tellurium, r²SCAN's split-off energies were typically 5% under the measured ones (in Carrier and Wei, arXiv:cond-mat/0403409), while its gaps are usually too narrow, and its spin splittings have had only one test against measurement (Sakano et al., arXiv:1205.3005)."}, "notes": ["The bands, and so the gap, were made self-consistent with spin–orbit coupling, with no atom moved.", "Coordinates of k are in the reciprocal axes of the conventional cell.", "The remaining notes are on the crystal's structure and ground state.", "The gap in r²SCAN is typically 20 to 30% too narrow, by our tests."], "values": {"r²SCAN_gap_without_the_coupling_eV": 2.4, "r²SCAN_gap_with_the_coupling_eV": 2.4, "valence_top_at": "near k = (0.21, 0.17, 0.04)", "conduction_bottom_at": "Γ", "valence_spin_splitting_meV": 6, "conduction_spin_splitting_meV": 0, "conduction_spin_splitting_coefficient_α_eV_Å": "under 0.05"}, "structure": {"cell": {"a": 9.892}, "sites": [["Sr", "4a", 0.087, 0.087, 0.087], ["Sr", "4a", 0.3516, 0.3516, 0.3516], ["P", "4a", 0.5356, 0.5356, 0.5356], ["P", "12b", 0.0572, 0.3819, 0.2175], ["P", "12b", 0.1119, 0.77, 0.2021], ["Br", "4a", 0.9039, 0.9039, 0.9039]], "relaxed_in": "r²SCAN", "starting_structure": "a calculated one from the Materials Project"}, "ground_state": {"method": "r²SCAN", "program": "dft", "energy_above_hull_meV_per_atom": 0, "magnetic_order": "none"}, "notes_on_the_results": {"notes": ["Without the coupling, neither edge is a threefold level that lies clear of the other bands, so no split-off energy is given.", "Spins at the valence edge: the band's two branches lie 5.8 meV apart. The edge lies 0.172 Å⁻¹ from Γ, where time reversal makes them meet, and 103 meV higher than the band there. That is more than the splitting, so the edge has been moved by something else, and no linear coefficient describes it.", "Spins at the conduction edge: the band's two branches lie within 1 meV of each other. Near Γ they have no splitting that is linear in k, or one with a coefficient under 0.05 eV Å. The fit gives about 0.005, which is too small to be resolved here."]}, "run_times": {"this_property": ["r²SCAN+SOC single point with band energies (40 atoms, 3×3×3 k-mesh, with a search for the band edges over many further k-points): 3.1 min on 16 vCPUs (AMD EPYC)."]}}